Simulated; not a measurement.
{"formula": "Y2ScVO6", "space_group": "R3", "property": "magnetic ordering temperature, exchange couplings and magnons", "method": {"name": "r²SCAN+U (U = 1 eV on V) fit to collinear orders' energies, with a classical Monte Carlo", "program": "The DFT code and UppASD 6.0.2", "known_error": "On oxides and fluorides with a U it was mostly too low, and came within a quarter of the measured ordering temperature for 7 of 9 in our first test but only 1 of 11 in a second, where it gave 0.1 to 2 times the measured one, and it was far too high for a ferromagnetic iodide."}, "notes": ["These values belong to the calculated collinear order, which may well not be the real one, and another order would have others.", "The couplings are from the energies of collinear orders, with the relaxed crystal held. 12 runs were made, in cells of up to 40 atoms. The k-meshes have 24 to 49 points.", "The magnons are from linear spin-wave theory without anisotropy.", "The Curie–Weiss temperature is much rougher than an ordering temperature, and can have the wrong sign where couplings compete.", "A coupling's neighbours are the number of such pairs that an atom of its first site has, on average.", "With the same couplings, quantum spins S would have mean-field and Curie–Weiss temperatures (S + 1)/S times as large as these classical ones.", "With a U the couplings and magnons may still be too strong. Classical spins order too low, which can hide that in the temperature.", "The remaining notes are on the crystal's structure and ground state.", "In our tests on oxides, the gap in r²SCAN with a U missed measured ones by 0.5 eV on average, and was about as often too wide as too narrow.", "r²SCAN+U can choose the wrong magnetic order, or give one to a crystal that really has none."], "caution": "Some of these results are doubtful; see the notes after them.", "values": {"neel_temperature_K": 0.86, "mean_field_temperature_K": 1.4, "curie_weiss_temperature_K": -0.98, "model_keeps_the_order": true, "magnon_bandwidth_meV": 0.68, "fastest_magnon_speed_km_per_s": 0.27, "slowest_magnon_speed_km_per_s": 0.13, "mean_spins_with_what_they_induce_μB": {"V": 2.0}, "chief_couplings": [{"pair": "V–V", "distance_Å": 5.5, "neighbours": 6, "spins": "67% opposed", "J_meV": -0.06}, {"pair": "V–V", "distance_Å": 5.66, "neighbours": 6, "spins": "33% opposed", "J_meV": 0.05}, {"pair": "V–V", "distance_Å": 7.89, "neighbours": 6, "spins": "opposed", "J_meV": -0.02}]}, "structure": {"cell": {"a": 5.496, "c": 14.077}, "sites": [["Y", "3a", 0, 0, 0], ["Y", "3a", 0, 0, 0.4969], ["Sc", "3a", 0, 0, 0.2209], ["V", "3a", 0, 0, 0.7179], ["O", "9b", 0.0639, 0.3464, 0.7876], ["O", "9b", 0.0702, 0.7121, 0.2898]], "relaxed_in": "r²SCAN+U (U = 1 eV on V)", "starting_structure": "a calculated one from the Alexandria database"}, "ground_state": {"method": "r²SCAN+U", "program": "dft", "energy_above_hull_meV_per_atom": 59, "magnetic_order": "antiferromagnetic", "kind_of_order_is_decided_in_this_method": false}, "notes_on_the_results": {"notes": ["They are fitted to E = −Σ J e·e over pairs of unit vectors, so a positive J favours parallel spins. There are 3 couplings, out to 7.9 Å, which take in those of longer bonds. The fit misses the energies by 0.00 meV per spin, where those energies span 0.44 meV per spin.", "All of one atom's couplings add up to: V +0.37 meV. In such a sum each counts as positive where it favours this order. In the model, parallel spins lie 0.31 meV per spin above this order, with the structure held.", "In the model this order is stable against every small turn, so no spiral, canting or other order lies lower.", "Couplings that oppose this order cancel 38% of those that favour it. The Monte Carlo's figure is sensitive to errors in that share.", "The remaining notes are on the crystal's structure and ground state.", "The magnetic order is undecided, since the lowest states are too close to rank with confidence.", "The gap depends on the order: in r²SCAN+U and on the same k-points, another state, with a net moment of 2.0 μB per formula unit, has a gap that is 0.07 eV narrower."]}, "run_times": {"this_property": ["r²SCAN+U single point, 10 runs (spin-polarised): from 16 s (20 atoms, 48 k-points) to 49 s (40 atoms, 3×3×3 k-mesh) on 16 vCPUs (AMD EPYC), summing to 5.7 min.", "r²SCAN+U single point, 2 runs (20 atoms, 49 k-points, spin-polarised): 24 to 31 s each on 4 vCPUs (AMD EPYC).", "UppASD, classical Heisenberg Monte Carlo temperature scan with the model's ground state and spin waves (2 spins and 18 couplings per cell, supercells of some thousands of spins): 17 s on 16 vCPUs (Intel Xeon).", "Together these used 99 vCPU-minutes."]}}